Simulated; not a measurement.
{"material": "SrHfO₃/BiInO₃ on BiInO₃(001)", "family": "junctions of perovskite oxides", "design": {"substrate": "BiInO3", "face": "001", "first": "SrHfO3", "second": "BiInO3"}, "junction": "SrHfO₃/BiInO₃ on BiInO₃(001)", "structure": "perovskite", "substrate": "BiInO₃", "face": "(001)", "method": {"program": "dft", "version": "0.2.0 for most permittivities and relaxations of superlattices", "settings": "PAW at 520 eV. Each layer is relaxed in r²SCAN as a strained bulk crystal. Its band edges are those of a dielectric-dependent hybrid, which is PBE0 with its share of exact exchange set once to the inverse of the layer's electronic permittivity in r²SCAN. r²SCAN adds the shifts from a finer k-mesh and from spin–orbit coupling. The potentials at the atoms of an r²SCAN superlattice line up the two layers, whose middles are held while the interfaces relax, and the barriers are the mean of its two interfaces'."}, "check_against_measurements": {"summary": "The barrier for holes was compared with five measured junctions (Schafranek et al., 2011; Treske et al., 2015; Baniecki et al., 2017; Kim et al., 2019; Hoffmann et al., 2026), which are too few for a verdict. Two of the five are photoemission values that their authors think 0.3 and 0.4 eV too small, and two more junctions were left out since laboratories disagree. Its mean error was 0.58 eV in a value, more than the measured values' mean size of 0.34 eV, and 0.43 eV in a change between two junctions, which beats predicting no change (0.73 eV) only through one of the five. Two barriers calculated as 1.1 eV were measured as 0.16 and 0.30 eV, and one calculated as −0.54 eV as 0.15 eV. HSE06, which hadn't been chosen beforehand, did better on the same five, with 0.37 eV in a value and 0.16 eV in a change. The barrier for electrons did worse than predicting no change, with a mean error of 1.2 eV on six junctions, whose values were derived from valence offsets and gaps, or from tunnelling fits that their authors call underestimates (Kim et al., 2017 and 2019; Cho et al., 2021). Alloys and the gaps are unchecked.", "properties": {"barrier for holes": {"bar": "missed, with too few cases, an error in a change of 0.43 eV, against a bar of 0.35 and 0.73 for predicting no change, and an error in a value of 0.58 eV, against a bar of 0.17", "least_change_taken_as_resolved": "0.75 eV"}}, "failed": {"barrier for electrons": "an error in a change of 0.83 eV, against a bar of 0.13 and 0.27 for predicting no change"}}, "warnings": "An alloy is one small ordered cell, the interfaces are undoped, and the atoms don't vibrate. Whether a layer could be grown, or would relax its strain, separate or take another structure, is untested. Each bulk layer keeps a centre of inversion, so a ferroelectric is calculated unpolarised. The superlattice's free planes can polarise. In five junctions with a titanate, barring their moves in the plane changed the r²SCAN line-up by up to 0.05 eV. Relaxed in the DFT code's r²SCAN, eleven alloys' lattice constants lay from 0.1% below to 0.8% above the interpolated ones, so an alloy's strains can be out by that much. Two B cations in equal amounts are in rock-salt order, whose gap may be far from a random alloy's. The layers share an AO plane at one interface and a BO₂ plane at the other, and the barriers are the mean of the two. Those planes leave no charge even where the cations' valences differ, so any electron gas is left out.", "definitions": "The barrier for electrons is the second layer's conduction edge less the first's, and that for holes is the first's valence edge less the second's. Of the four methods, the last is the result, and the only one that the check against measurements speaks of. The substrate only sets the lattice in the plane. Strain is positive under tension, against a lattice that in an alloy is interpolated linearly between calculated ones.", "barriers_from_the_first_layer_into_the_second_eV": {"r²SCAN": {"electrons": -1.154, "holes": -0.599}, "HSE06": {"electrons": -1.296, "holes": -0.862}, "dielectric-dependent hybrid": {"electrons": -1.539, "holes": -1.199}, "that hybrid with spin–orbit coupling": {"electrons": -1.879, "holes": -1.126}}, "calculated_alignment": "straddling (type I)", "layers": [{"material": "SrHfO₃", "is_an_ordered_model_of_an_alloy": false, "strains_along_the_cell_vectors_in_the_plane_percent": [0.21, 0.21], "principal_strains_in_the_plane_percent": [0.21, 0.21], "strain_along_the_growth_percent": -0.22, "mean_bonds_A": {"Hf–O": 2.084}, "mean_B_O_B_angles_degrees": {"in the plane": 158.3, "across the plane": 157.1}, "electronic_permittivity_r2scan": 4.08, "share_of_exact_exchange": 0.245, "orbitals_of_the_edges_r2scan": {"valence": {"O 2p": 0.98, "Hf 5p": 0.008, "Hf 4f": 0.009}, "conduction": {"O 2p": 0.022, "Hf 5d": 0.977}}, "gap_eV": {"r²SCAN": 4.767, "HSE06": 5.844, "dielectric-dependent hybrid": 6.546, "that hybrid with spin–orbit coupling": 6.436}, "structure_before_relaxing_A": {"symbols": ["O", "O", "O", "O", "O", "O", "O", "O", "O", "O", "O", "O", "Hf", "Hf", "Hf", "Hf", "Sr", "Sr", "Sr", "Sr"], "cell": [[5.792, 0.0, 0.0], [0.0, 5.792, 0.0], [0.0, 0.0, 8.163835]], "positions": [[1.3032, 1.5928, -0.2041], [4.1992, 1.3032, 0.2041], [1.5928, 4.4888, -0.2041], [4.4888, 4.1992, 0.2041], [0.289595, 0.0, 2.040959], [2.606405, 2.896, 2.040959], [1.3032, 1.5928, 4.286017], [4.1992, 1.3032, 3.877818], [1.5928, 4.4888, 4.286017], [4.4888, 4.1992, 3.877818], [-0.289595, 0.0, 6.122876], [3.185595, 2.896, 6.122876], [0.0, 0.0, 0.0], [2.896, 2.896, 0.0], [0.0, 0.0, 4.081917], [2.896, 2.896, 4.081917], [2.896, 0.0, 2.040959], [0.0, 2.896, 2.040959], [2.896, 0.0, 6.122876], [0.0, 2.896, 6.122876]]}, "structure_after_relaxing_A": {"symbols": ["O", "O", "O", "O", "O", "O", "O", "O", "O", "O", "O", "O", "Hf", "Hf", "Hf", "Hf", "Sr", "Sr", "Sr", "Sr"], "cell": [[5.792, 0.0, 0.0], [0.0, 5.792, 0.0], [0.0, 0.0, 8.155774]], "positions": [[1.267406, 1.629443, 7.857109], [4.163406, 1.266557, 0.298665], [1.628594, 4.525443, 7.857109], [4.524594, 4.162557, 0.298665], [0.404752, 0.085682, 2.038943], [2.491248, 2.981682, 2.038943], [1.267406, 1.629443, 4.376552], [4.163406, 1.266557, 3.779222], [1.628594, 4.525443, 4.376552], [4.524594, 4.162557, 3.779222], [5.387248, -0.085682, 6.11683], [3.300752, 2.810318, 6.11683], [0.0, 0.0, 0.0], [2.896, 2.896, 0.0], [0.0, 0.0, 4.077887], [2.896, 2.896, 4.077887], [2.926982, -0.145978, 2.038943], [-0.030982, 2.750022, 2.038943], [2.865018, 0.145978, 6.11683], [0.030982, 3.041978, 6.11683]]}}, {"material": "BiInO₃", "is_an_ordered_model_of_an_alloy": false, "strains_along_the_cell_vectors_in_the_plane_percent": [0.0, 0.0], "principal_strains_in_the_plane_percent": [0.0, 0.0], "strain_along_the_growth_percent": -0.2, "mean_bonds_A": {"In–O": 2.182}, "mean_B_O_B_angles_degrees": {"in the plane": 140.2, "across the plane": 137.7}, "electronic_permittivity_r2scan": 5.78, "share_of_exact_exchange": 0.173, "orbitals_of_the_edges_r2scan": {"valence": {"O 2p": 0.772, "In 4d": 0.006, "Bi 6s": 0.2, "Bi 6p": 0.021}, "conduction": {"O 2s": 0.158, "O 2p": 0.066, "In 5s": 0.282, "In 5p": 0.054, "Bi 6s": 0.019, "Bi 6p": 0.42}}, "gap_eV": {"r²SCAN": 3.014, "HSE06": 3.686, "dielectric-dependent hybrid": 3.809, "that hybrid with spin–orbit coupling": 3.432}, "structure_before_relaxing_A": {"symbols": ["O", "O", "O", "O", "O", "O", "O", "O", "O", "O", "O", "O", "In", "In", "In", "In", "Bi", "Bi", "Bi", "Bi"], "cell": [[5.792, 0.0, 0.0], [0.0, 5.792, 0.0], [0.0, 0.0, 8.191]], "positions": [[1.3032, 1.5928, -0.204778], [4.1992, 1.3032, 0.204778], [1.5928, 4.4888, -0.204778], [4.4888, 4.1992, 0.204778], [0.289596, 0.0, 2.04775], [2.606404, 2.896, 2.04775], [1.3032, 1.5928, 4.300278], [4.1992, 1.3032, 3.890722], [1.5928, 4.4888, 4.300278], [4.4888, 4.1992, 3.890722], [-0.289596, 0.0, 6.14325], [3.185596, 2.896, 6.14325], [0.0, 0.0, 0.0], [2.896, 2.896, 0.0], [0.0, 0.0, 4.0955], [2.896, 2.896, 4.0955], [2.896, 0.0, 2.04775], [0.0, 2.896, 2.04775], [2.896, 0.0, 6.14325], [0.0, 2.896, 6.14325]]}, "structure_after_relaxing_A": {"symbols": ["O", "O", "O", "O", "O", "O", "O", "O", "O", "O", "O", "O", "In", "In", "In", "In", "Bi", "Bi", "Bi", "Bi"], "cell": [[5.792, 0.0, 0.0], [0.0, 5.792, 0.0], [0.0, 0.0, 8.174928]], "positions": [[1.026918, 1.819899, 7.691001], [3.922918, 1.076101, 0.483927], [1.869082, 4.715899, 7.691001], [4.765082, 3.972101, 0.483927], [0.757773, 0.227139, 2.043732], [2.138227, 3.123139, 2.043732], [1.026918, 1.819899, 4.571391], [3.922918, 1.076101, 3.603537], [1.869082, 4.715899, 4.571391], [4.765082, 3.972101, 3.603537], [5.034227, -0.227139, 6.131196], [3.653773, 2.668861, 6.131196], [-0.0, 0.0, -0.0], [2.896, 2.896, -0.0], [0.0, 0.0, 4.087464], [2.896, 2.896, 4.087464], [2.942286, -0.217598, 2.043732], [-0.046286, 2.678402, 2.043732], [2.849714, 0.217598, 6.131196], [0.046286, 3.113598, 6.131196]]}}], "superlattice": {"thicknesses_A": {"BiInO₃": 22.5, "SrHfO₃": 26.5}, "atoms_held": [1, 3, 6, 8, 11, 14, 17, 20, 23, 26, 29, 31, 34, 36, 39, 42, 45, 48, 51, 53, 56, 59, 63, 66, 70, 73, 76, 79, 82, 85, 89, 92, 95, 98, 102, 105, 108, 111, 115, 118], "structure_before_relaxing_A": {"symbols": ["O", "O", "O", "O", "O", "O", "O", "O", "O", "O", "O", "O", "O", "O", "O", "O", "O", "O", "O", "O", "O", "O", "O", "O", "O", "O", "O", "O", "O", "O", "O", "O", "O", "In", "In", "In", "In", "In", "In", "In", "In", "In", "In", "In", "Bi", "Bi", "Bi", "Bi", "Bi", "Bi", "Bi", "Bi", "Bi", "Bi", "Bi", "O", "O", "O", "O", "O", "O", "O", "O", "O", "O", "O", "O", "O", "O", "O", "O", "O", "O", "O", "O", "O", "O", "O", "O", "O", "O", "O", "O", "O", "O", "O", "O", "O", "O", "O", "O", "O", "O", "O", "Hf", "Hf", "Hf", "Hf", "Hf", "Hf", "Hf", "Hf", "Hf", "Hf", "Hf", "Hf", "Hf", "Sr", "Sr", "Sr", "Sr", "Sr", "Sr", "Sr", "Sr", "Sr", "Sr", "Sr", "Sr", "Sr"], "cell": [[5.792, 0.0, 0.0], [0.0, 5.792, 0.0], [0.0, 0.0, 48.987317]], "positions": [[1.026918, 1.819899, 48.50339], [1.026918, 1.819899, 7.691001], [1.026918, 1.819899, 15.865929], [3.922918, 1.076101, 8.658855], [3.922918, 1.076101, 16.833783], [1.869082, 4.715899, 48.50339], [1.869082, 4.715899, 7.691001], [1.869082, 4.715899, 15.865929], [4.765082, 3.972101, 8.658855], [4.765082, 3.972101, 16.833783], [0.757773, 0.227139, 2.043732], [0.757773, 0.227139, 10.21866], [0.757773, 0.227139, 18.393588], [2.138227, 3.123139, 2.043732], [2.138227, 3.123139, 10.21866], [2.138227, 3.123139, 18.393588], [1.026918, 1.819899, 4.571391], [1.026918, 1.819899, 12.746319], [1.026918, 1.819899, 20.921247], [3.922918, 1.076101, 3.603537], [3.922918, 1.076101, 11.778465], [3.922918, 1.076101, 19.953393], [1.869082, 4.715899, 4.571391], [1.869082, 4.715899, 12.746319], [1.869082, 4.715899, 20.921247], [4.765082, 3.972101, 3.603537], [4.765082, 3.972101, 11.778465], [4.765082, 3.972101, 19.953393], [5.034227, 5.564861, 6.131196], [5.034227, 5.564861, 14.306124], [3.653773, 2.668861, 6.131196], [3.653773, 2.668861, 14.306124], [3.653773, 2.668861, 22.481052], [0.0, -0.0, -0.0], [0.0, -0.0, 8.174928], [0.0, -0.0, 16.349856], [2.896, 2.896, 8.174928], [2.896, 2.896, 16.349856], [0.0, -0.0, 4.087464], [0.0, -0.0, 12.262392], [0.0, -0.0, 20.43732], [2.896, 2.896, 4.087464], [2.896, 2.896, 12.262392], [2.896, 2.896, 20.43732], [2.942286, 5.574402, 2.043732], [2.942286, 5.574402, 10.21866], [2.942286, 5.574402, 18.393588], [5.745714, 2.678402, 2.043732], [5.745714, 2.678402, 10.21866], [5.745714, 2.678402, 18.393588], [2.849714, 0.217598, 6.131196], [2.849714, 0.217598, 14.306124], [0.046286, 3.113598, 6.131196], [0.046286, 3.113598, 14.306124], [0.046286, 3.113598, 22.481052], [1.267406, 1.629443, 24.221331], [1.267406, 1.629443, 32.377105], [1.267406, 1.629443, 40.532879], [4.163406, 1.266557, 24.818661], [4.163406, 1.266557, 32.974435], [4.163406, 1.266557, 41.130209], [4.163406, 1.266557, 0.298665], [1.628594, 4.525443, 24.221331], [1.628594, 4.525443, 32.377105], [1.628594, 4.525443, 40.532879], [4.524594, 4.162557, 24.818661], [4.524594, 4.162557, 32.974435], [4.524594, 4.162557, 41.130209], [4.524594, 4.162557, 0.298665], [0.404752, 0.085682, 26.558939], [0.404752, 0.085682, 34.714713], [0.404752, 0.085682, 42.870487], [2.491248, 2.981682, 26.558939], [2.491248, 2.981682, 34.714713], [2.491248, 2.981682, 42.870487], [1.267406, 1.629443, 28.896548], [1.267406, 1.629443, 37.052322], [1.267406, 1.629443, 45.208096], [4.163406, 1.266557, 28.299218], [4.163406, 1.266557, 36.454992], [4.163406, 1.266557, 44.610766], [1.628594, 4.525443, 28.896548], [1.628594, 4.525443, 37.052322], [1.628594, 4.525443, 45.208096], [4.524594, 4.162557, 28.299218], [4.524594, 4.162557, 36.454992], [4.524594, 4.162557, 44.610766], [5.387248, 5.706318, 22.481052], [5.387248, 5.706318, 30.636826], [5.387248, 5.706318, 38.7926], [5.387248, 5.706318, 46.948374], [3.300752, 2.810318, 30.636826], [3.300752, 2.810318, 38.7926], [3.300752, 2.810318, 46.948374], [-0.0, -0.0, 24.519996], [-0.0, -0.0, 32.67577], [-0.0, -0.0, 40.831544], [2.896, 2.896, 24.519996], [2.896, 2.896, 32.67577], [2.896, 2.896, 40.831544], [2.896, 2.896, 0.0], [-0.0, -0.0, 28.597883], [-0.0, -0.0, 36.753657], [-0.0, -0.0, 44.909431], [2.896, 2.896, 28.597883], [2.896, 2.896, 36.753657], [2.896, 2.896, 44.909431], [2.926982, 5.646022, 26.558939], [2.926982, 5.646022, 34.714713], [2.926982, 5.646022, 42.870487], [5.761018, 2.750022, 26.558939], [5.761018, 2.750022, 34.714713], [5.761018, 2.750022, 42.870487], [2.865018, 0.145978, 22.481052], [2.865018, 0.145978, 30.636826], [2.865018, 0.145978, 38.7926], [2.865018, 0.145978, 46.948374], [0.030982, 3.041978, 30.636826], [0.030982, 3.041978, 38.7926], [0.030982, 3.041978, 46.948374]]}, "structure_after_relaxing_A": {"symbols": ["O", "O", "O", "O", "O", "O", "O", "O", "O", "O", "O", "O", "O", "O", "O", "O", "O", "O", "O", "O", "O", "O", "O", "O", "O", "O", "O", "O", "O", "O", "O", "O", "O", "In", "In", "In", "In", "In", "In", "In", "In", "In", "In", "In", "Bi", "Bi", "Bi", "Bi", "Bi", "Bi", "Bi", "Bi", "Bi", "Bi", "Bi", "O", "O", "O", "O", "O", "O", "O", "O", "O", "O", "O", "O", "O", "O", "O", "O", "O", "O", "O", "O", "O", "O", "O", "O", "O", "O", "O", "O", "O", "O", "O", "O", "O", "O", "O", "O", "O", "O", "O", "Hf", "Hf", "Hf", "Hf", "Hf", "Hf", "Hf", "Hf", "Hf", "Hf", "Hf", "Hf", "Hf", "Sr", "Sr", "Sr", "Sr", "Sr", "Sr", "Sr", "Sr", "Sr", "Sr", "Sr", "Sr", "Sr"], "cell": [[5.792, 0.0, 0.0], [0.0, 5.792, 0.0], [0.0, 0.0, 48.987317]], "positions": [[1.182133, 1.776912, 48.657817], [1.026918, 1.819899, 7.691001], [1.008565, 1.82952, 15.873178], [3.922918, 1.076101, 8.658855], [3.887609, 1.060162, 16.813514], [1.825856, 4.629064, 48.688042], [1.869082, 4.715899, 7.691001], [1.85997, 4.718964, 15.864796], [4.765082, 3.972101, 8.658855], [4.724175, 4.007026, 16.907697], [0.732791, 0.234412, 2.072708], [0.757773, 0.227139, 10.21866], [0.736413, 0.252387, 18.367622], [2.215058, 3.088268, 2.041145], [2.138227, 3.123139, 10.21866], [2.151916, 3.111544, 18.379262], [1.049057, 1.812986, 4.576777], [1.026918, 1.819899, 12.746319], [1.002539, 1.82467, 20.7771], [3.972896, 1.102784, 3.552145], [3.922918, 1.076101, 11.778465], [3.876811, 1.02352, 19.970703], [1.891338, 4.721335, 4.560993], [1.869082, 4.715899, 12.746319], [1.611304, 4.531611, 20.9913], [4.784422, 3.956404, 3.604038], [4.765082, 3.972101, 11.778465], [4.781311, 3.893365, 20.15072], [5.032787, 5.563269, 6.132098], [5.034227, 5.564861, 14.306124], [3.665172, 2.661746, 6.134602], [3.653773, 2.668861, 14.306124], [3.492067, 2.758521, 22.503294], [0.024491, -0.011521, 0.001313], [0.0, 0.0, 8.174928], [-0.014898, -0.004611, 16.341591], [2.896, 2.896, 8.174928], [2.902503, 2.905514, 16.348113], [-0.001828, -0.006728, 4.094197], [0.0, 0.0, 12.262392], [-0.024003, 0.024846, 20.431489], [2.917782, 2.894542, 4.088199], [2.896, 2.896, 12.262392], [2.866921, 2.885651, 20.452834], [2.92437, 5.590383, 2.005287], [2.942286, 5.574402, 10.21866], [2.930377, 5.588963, 18.35082], [5.752525, 2.660825, 2.024359], [5.745714, 2.678402, 10.21866], [5.799505, 2.653509, 18.464971], [2.844585, 0.215223, 6.131952], [2.849714, 0.217598, 14.306124], [0.053691, 3.108986, 6.118491], [0.046286, 3.113598, 14.306124], [0.046051, 3.272182, 22.291385], [1.319203, 1.598401, 24.177341], [1.267406, 1.629443, 32.377105], [1.267027, 1.63042, 40.534154], [4.199948, 1.298954, 24.886498], [4.163406, 1.266557, 32.974435], [4.162752, 1.271358, 41.130258], [3.967427, 1.147014, 0.460672], [1.622268, 4.514345, 24.228438], [1.628594, 4.525443, 32.377105], [1.625921, 4.526103, 40.536535], [4.482513, 4.221884, 24.916402], [4.524594, 4.162557, 32.974435], [4.518985, 4.166995, 41.131093], [4.662224, 3.96107, 0.444216], [0.433027, 0.099717, 26.566324], [0.404752, 0.085682, 34.714713], [0.400205, 0.08949, 42.871693], [2.482253, 2.960926, 26.561941], [2.491248, 2.981682, 34.714713], [2.487017, 2.979323, 42.872426], [1.28324, 1.622361, 28.916991], [1.267406, 1.629443, 37.052322], [1.266519, 1.636249, 45.211096], [4.18143, 1.279284, 28.308653], [4.163406, 1.266557, 36.454992], [4.159801, 1.279673, 44.60485], [1.627699, 4.52014, 28.901169], [1.628594, 4.525443, 37.052322], [1.625006, 4.527257, 45.203849], [4.52181, 4.175207, 28.299582], [4.524594, 4.162557, 36.454992], [4.513199, 4.168323, 44.597465], [5.278507, 5.552794, 22.519711], [5.389324, 5.705462, 30.63995], [5.387248, 5.706318, 38.7926], [5.340534, 5.665694, 46.924728], [3.305209, 2.815885, 30.640401], [3.300752, 2.810318, 38.7926], [3.319692, 2.789316, 46.972429], [-0.005066, 0.022436, 24.545216], [0.0, 0.0, 32.67577], [-0.002277, 0.002354, 40.832735], [2.922254, 2.908539, 24.53033], [2.896, 2.896, 32.67577], [2.894617, 2.898102, 40.827266], [2.836588, 2.895856, -0.017788], [0.008183, 0.00449, 28.602644], [0.0, 0.0, 36.753657], [-0.011069, 0.011383, 44.918861], [2.899628, 2.896762, 28.598983], [2.896, 2.896, 36.753657], [2.891112, 2.906728, 44.898661], [2.939833, 5.654162, 26.575618], [2.926982, 5.646022, 34.714713], [2.921072, 5.652953, 42.864391], [5.76295, 2.766708, 26.558211], [5.761018, 2.750022, 34.714713], [5.756922, 2.754674, 42.865253], [2.838925, 0.204479, 22.527254], [2.868286, 0.144507, 30.636949], [2.865018, 0.145978, 38.7926], [2.858569, 0.182604, 46.909705], [0.033009, 3.041502, 30.635693], [0.030982, 3.041978, 38.7926], [0.016673, 3.092155, 46.916848]]}}, "run_times": ["r²SCAN relaxation of a strained layer in the DFT code, 4 runs (20 atoms): 41 to 55 s each on 16 vCPUs (AMD EPYC, Intel Xeon).", "r²SCAN bands and permittivity of a strained layer in the DFT code, 2 runs (20 atoms): 115 to 324 s each on 16 vCPUs (Intel Xeon).", "r²SCAN, HSE06, dielectric-dependent hybrid and spin–orbit levels of a strained layer in the DFT code, 2 runs (20 atoms): 171 to 320 s each on 16 vCPUs (AMD EPYC, Intel Xeon).", "r²SCAN relaxation of the superlattice (120 atoms): 236 s on 16 vCPUs (AMD EPYC)."]}